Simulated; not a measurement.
{"formula": "La11Mn3C18", "space_group": "R-3", "property": "surface energy and band edges", "of": {"face": "(1 1 -2 0)", "termination": "half a plane of La, with 3 C at 0.18 Å beneath it as cut"}, "method": {"name": "r²SCAN on a slab, with HSE06 for the band edges that are marked so", "program": "dft", "known_error": "In our tests on ten faces, ionisation energies were on average 0.4 eV off in HSE06 and 0.8 in r²SCAN, and up to 1.1 and 1.7 too low (MgO), and seven faces' affinities 0.3 and 0.4 eV off on average, and up to 0.9 and 1.2; the surface energy is untested."}, "notes": ["The slab has no spin, so any moment that Mn would take up at the face is left out.", "The band edges given are the crystal's own.", "The surface stress is rough: in our test on one face of a metal, it went from 0.8 to 1.9 N/m with the mesh and the thickness.", "The cut leaves half of one plane on each side, and a face that ends in a whole plane can have very different values.", "The cut breaks 28.5 La–C (2.61 to 3.20 Å) bonds per nm², besides 12.8 La–La (3.36 to 3.81 Å) and 4.3 La–Mn (3.20 to 3.32 Å) contacts, for the two new faces together.", "The slab is bare and stoichiometric. A learned potential (PET-OMat) chose its cut and starting positions, from which r²SCAN relaxed it, with its middle held. A reconstruction may have been missed.", "The remaining notes are on the crystal's structure and ground state.", "In an intermetallic compound, boride, carbide or silicide of a transition metal, the gap in r²SCAN can be too wide as well as too narrow."], "caution": "Some of these results are doubtful; see the notes after them.", "structure": {"cell": {"a": 15.227, "c": 15.966}, "sites": [["La", "6c", 0, 0, 0.1348], ["La", "6c", 0, 0, 0.3615], ["La", "18f", 0.0843, 0.2417, 0.419], ["La", "18f", 0.0889, 0.5151, 0.7474], ["La", "18f", 0.0899, 0.2421, 0.7512], ["Mn", "18f", 0.0039, 0.3285, 0.2498], ["C", "18f", 0.0434, 0.2477, 0.5849], ["C", "18f", 0.0471, 0.2387, 0.2492], ["C", "18f", 0.0486, 0.2532, 0.9164], ["C", "18f", 0.0661, 0.1611, 0.2489], ["C", "18f", 0.0823, 0.1873, 0.9163], ["C", "18f", 0.0841, 0.1877, 0.5849]], "relaxed_in": "r²SCAN", "starting_structure": "a measured one from the Crystallography Open Database", "slab": {"atoms": 192, "thickness_A": 22.8, "surface_cell": {"a": 10.28, "b": 13.8, "gamma": 98.4}}}, "values": {"surface_energy_J_per_m2": 1.17, "ionisation_energy_eV": 2.41, "electron_affinity_eV": 1.92, "ionisation_energy_hse06_eV": 2.44, "electron_affinity_hse06_eV": 1.67, "work_function_eV": 2.35, "gap_at_face_eV": 0.0, "tensile_surface_stress_averaged_over_directions_N_per_m": 0.7, "outer_atoms_move_out_from_slab_middle_A": {"La": -0.11}}, "ground_state": {"method": "r²SCAN", "program": "dft", "energy_above_hull_meV_per_atom": 0, "magnetic_order": "none"}, "notes_on_the_results": {"notes": ["The face has states of its own at the Fermi level. Moments or a larger reconstruction could open a gap and lower the energy.", "HSE06 was run on a mesh that is coarse for a slab with no gap, so its band edges are less sure."]}, "run_times": {"this_property": ["The learned potential PET-OMat, first guess at the structure, which DFT may not use (64 atoms): 9 s on 4 vCPUs (AMD EPYC).", "The learned potential PET-OMat, screening and relaxations of candidate slabs, 4 runs: from 4.6 min (at most 128 atoms, 1 face) to 26 min (at most 200 atoms, 7 faces) on 16 vCPUs, summing to 51 min.", "r²SCAN relaxation in a fixed cell, 12 runs (cell with vacuum): from 2.6 min (128 atoms, 4 k-points, 8 steps) to 18 min (192 atoms, 12 k-points, 6 steps) on 16 vCPUs (Intel Xeon), summing to 88 min.", "r²SCAN single point, 16 runs: from 65 s (64 atoms, 30 k-points) to 15 min (192 atoms, 24 k-points, cell with vacuum) on 16 vCPUs (Intel Xeon), summing to 72 min.", "HSE06 single point with band energies (64 atoms, 2×2×2 k-mesh, bands at 2 k-points): 56 s on 32 vCPUs (AMD EPYC).", "r²SCAN single point with band energies, 4 runs: from 39 s (64 atoms, 3×3×3 k-mesh, bands at 1 k-point) to 24 min (192 atoms, 24 k-points, bands at 14 k-points, cell with vacuum) on 16 vCPUs (Intel Xeon), summing to 47 min.", "HSE06 single point, 4 runs (128 atoms, 4 k-points, cell with vacuum): 8.3 to 19 min each on 16 vCPUs (Intel Xeon), summing to 53 min.", "Together these used 83 vCPU-hours.", "These runs were for 5 cuts of its faces together."]}}